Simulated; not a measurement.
{"formula": "Cu2CdSnTeSe3", "space_group": "Cm", "property": "point defect", "of": {"defect": "Sb on Sn's site"}, "method": {"name": "HSE06 supercell at one k-point, with the atoms held where r²SCAN+rVV10 left them after a search in PBEsol, and corrected for its size", "program": "VASP 6.6.1, with our DFT code for the band gap and the permittivities, our DFT code for the step to the valence-band top, and pydefect 0.10.1 for the correction", "known_error": "Twenty donors' levels were 0.13 eV from measured ones on average, but the eight deeper than 0.1 eV were 0.3 off and the worst 1.2; those tests had no host whose gap r²SCAN closes. Any check of this hybrid's levels against measurement, here or in the notes, used r²SCAN's step from the supercell's highest filled level to the valence-band top. None was repeated with the hybrid's own step, which is used here. That step is calculated in our DFT code, and is taken to be the same in VASP."}, "notes": ["Charges from +1 to −1 were calculated, in a supercell of 48 atoms whose images lie 11.0 Å apart. There, at one mean-value k-point, away from Γ, VASP relaxed eleven defect structures with PBEsol, and then, with r²SCAN+rVV10, the best at each charge that the defect held. A relaxation stops, often at its first step in the second functional, once it is predicted to gain under 4 meV more in the first or 8 meV in the second, and that gain is counted. One that runs out of steps may have up to 50 meV left. The size correction (after Kumagai and Oba) uses a static permittivity of 13.0 to 13.8 by axis, from our DFT code's perturbation theory with r²SCAN. That functional gives this crystal next to no gap, so the permittivity is a rough one, from a coarse k-mesh that avoids the points of high symmetry.", "Only the nearest neighbours are listed, so longer bonds may be left out.", "The remaining notes are on the crystal's structure and ground state.", "r²SCAN+rVV10 puts Cu's and Ag's filled d levels too high, so such a compound's gap is typically 0.6 to 1.1 eV too narrow, and can close."], "caution": "Some of these results are doubtful; see the notes after them.", "values": {"host_band_gap_eV": 0.6, "stable_charges": [1, 0], "transition_levels": [{"charges": "+1/0", "above_valence_band_eV": 0.44, "below_conduction_band_eV": 0.16}]}, "structure": {"cell": {"a": 8.385, "b": 8.365, "c": 7.141, "beta": 125.45}, "sites": [["Cu", "4b", 0, 0.237, 0], ["Cd", "2a", 0.4948, 0, 0.4763], ["Sn", "2a", 0.98, 0, 0.4839], ["Te", "2a", 0.383, 0, 0.777], ["Se", "2a", 0.8825, 0, 0.7668], ["Se", "4b", 0.352, 0.257, 0.2074]], "relaxed_in": "r²SCAN+rVV10", "starting_structure": "a calculated one from the Open Quantum Materials Database"}, "ground_state": {"method": "r²SCAN+rVV10", "program": "our DFT code", "energy_above_hull_meV_per_atom": 21, "magnetic_order": "none"}, "notes_on_the_results": {"notes": ["VASP then ran HSE06 on three of the defect's structures and on the perfect cell, with the atoms held. Those are the states that were stable in r²SCAN or might become so, and the hybrid hasn't tested any other charge. The valence-band top is the perfect cell's highest level, moved by HSE06's own step from its k-point to the true top, and the gap of 0.6 eV is HSE06's by our DFT code. Spin–orbit coupling is left out, and may narrow that gap by up to a few tenths of an eV. The step from the perfect cell's highest filled level to the valence-band top is 0.13 eV, by two HSE06 runs in our DFT code on r²SCAN+rVV10's structures: the perfect supercell at its one k-point, and the crystal's own cell on a k-mesh. Having only one k-point shifts that level, usually downwards through the exact exchange, and counting the step from it cancels that error.", "As the Fermi level rises through the gap, the defect's charge goes from +1 to 0. (+1/0) lies 0.44 eV above the valence-band top and 0.16 eV below the conduction-band bottom. No negative state was found to be stable in the gap (though the crossing (0/−1) lies only 0.25 eV inside the conduction band).", "Counting from the valence-band top, the study from r²SCAN+rVV10's energies, in the same gap, has (+1/0) at 0.43 eV.", "At a charge of +1, it has 3 Se at 2.61 Å and 1 Te at 2.78 Å, where Sn had 3 Se at 2.59 Å and 1 Te at 2.76 Å. At a charge of 0, with one unpaired electron and 64% of the atoms' spin on three Se and one Te, it has 3 Se at 2.70 Å and 1 Te at 2.85 Å, where Sn had 3 Se at 2.59 Å and 1 Te at 2.76 Å.", "Not every starting structure settled in the search for a distortion that traps an electron at a charge of +1, so a lower state at a charge of 0 may have been missed."]}, "run_times": {"this_property": ["Our DFT code, r²SCAN single point (8 atoms, 48 k-points): 13 s on 4 vCPUs (AMD EPYC).", "Our DFT code, r²SCAN single point (8 atoms, 420 k-points): 29 s on 16 vCPUs (AMD EPYC).", "Our DFT code, r²SCAN single point with band energies (8 atoms, 245 k-points, bands at 334 k-points): 28 s on 16 vCPUs (AMD EPYC).", "Our DFT code, r²SCAN single point with band energies, 3 runs (8 atoms): from 28 s (100 k-points, bands at 4 k-points) to 79 s (245 k-points, bands at 5 k-points) on 4 vCPUs, summing to 2.7 min.", "Our DFT code, HSE06 single point with band energies, 2 runs (8 atoms, 75 k-points): 2.2 min (bands at 3 k-points) and 2.6 min (bands at 5 k-points) on 16 vCPUs (AMD EPYC).", "Our DFT code, HSE06 single point (8 atoms, 75 k-points): 1.7 min on 16 vCPUs (AMD EPYC).", "Our DFT code, r²SCAN DFPT permittivity and Born charges with their ground state (8 atoms, 45 k-points): 8.8 min on 4 vCPUs (Intel Xeon 6975P-C).", "Our DFT code, r²SCAN DFPT Γ-point phonons with their ground state (8 atoms, 45 k-points): 36 min on 4 vCPUs (AMD EPYC 9R45).", "pydefect, finite-size charge corrections, 12 runs: 2 to 3 s each on 4 vCPUs, summing to 30 s.", "Our DFT code, HSE06 single point of the perfect supercell for the step to the valence-band top (48 atoms, 1 k-point): 64 s on 16 vCPUs (Intel Xeon).", "Our DFT code, HSE06 single point with band edges for the step to the valence-band top (8 atoms, 125 k-points): 80 s on 16 vCPUs (Intel Xeon).", "Its runs, timed or not, include those on the perfect crystal, and the semilocal search for the defect's structures."]}}